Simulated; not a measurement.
{"formula": "Li2H2Te", "space_group": "Immm", "property": "relaxed structure and formation energy", "method": {"name": "r²SCAN", "program": "dft", "known_error": "On compounds other than oxides and halides in our tests, it missed measured formation enthalpies by 0.06 eV per atom and volumes by 1.6% on average. Its competing phases and elements may have used any of our builds. Put on one zero, their energies agreed within 0.13 meV per atom in nine of ten, but about one magnetic run in fifty ended in another state."}, "notes": ["A learned potential took the relaxation's first steps, and DFT finished it. No distortion of lower symmetry was looked for, except any that an order of spins or orbitals brings, so the crystal may be unstable against one.", "The values with spin–orbit coupling rest on a further run, with no atom moved. All the others leave it out.", "The hull is built from a list of measured and predicted phases of these elements, in the same method. Most of those were relaxed by a learned potential and then loosely by DFT, which in a few left the potential's cell as it was.", "The formation energy leaves out zero-point energy, which matters with so much hydrogen.", "The formation energy is relative to bcc Li, H₂ molecules and trigonal Te.", "Our list of phases has no other structure of this formula, so none was compared.", "The gap in r²SCAN is typically 20 to 30% too narrow, by our tests.", "With spin–orbit coupling a gap in r²SCAN is usually too narrow, so it needn't be nearer the real one than the gap without."], "structure": {"cell": {"a": 4.641, "b": 4.827, "c": 6.797}, "sites": [["Li", "4i", 0, 0, 0.2582], ["H", "4g", 0, 0.4226, 0], ["Te", "2b", 0, 0.5, 0.5]], "relaxed_in": "r²SCAN", "before_relaxation": {"source": "a calculated one from the Alexandria database", "space_group": "Immm", "cell": {"a": 4.593, "b": 4.829, "c": 6.768}, "sites": [["Li", "4i", 0, 0, 0.2591], ["H", "4g", 0, 0.4213, 0], ["Te", "2b", 0, 0.5, 0.5]]}}, "values": {"formation_energy_eV_per_atom": -0.643, "energy_above_hull_meV_per_atom": 74, "cohesive_energy_eV_per_atom": 2.66, "band_gap_eV": 3.54, "gap_is_direct": false, "least_direct_gap_eV": 3.97, "density_g_per_cm3": 3.13, "volume_Å3_per_atom": 15.23, "magnetic_order": "none", "formation_energy_with_spin_orbit_eV_per_atom": -0.639, "band_gap_with_spin_orbit_eV": 3.33, "least_direct_gap_with_spin_orbit_eV": 3.8, "dimensions_of_bonding": 3, "is_polar": false, "nearest_neighbours_Å": {"H–H": 0.75, "Li–H": 2.69, "Li–Te": 2.91}, "neighbours": {"Li": "6 H (2 at 2.69 and 4 at 2.87 Å) and 4 Te (2 at 2.91 and 2 at 2.92 Å)", "H": "1 H at 0.75 Å and 6 Li (2 at 2.69 and 4 at 2.87 Å)", "Te": "8 Li (4 at 2.91 and 4 at 2.92 Å)"}, "shortest_distances_of_other_pairs_Å": {"Li–Li": 3.29}, "lowest_mixture_of_other_formulas": [{"formula": "Li2Te", "space_group": "Fm-3m", "share_of_atoms": 0.6, "formation_energy_eV_per_atom": -1.196, "structure_is_from": "the Materials Project"}, {"formula": "H2", "share_of_atoms": 0.4}], "energy_above_that_mixture_meV_per_atom": 74}, "notes_on_the_results": {"notes": ["Through its 6 H and 4 Te, Li shares faces with 8 Li, edges with 10 Li, and corners with 6 Li.", "No moments survive from a start with parallel spins.", "The band gap is indirect, from Γ to the zone-boundary point k = (0, 0.5, 0.5). The least direct gap lies at the zone-boundary point k = (0, 0.5, 0.5). Here k is in the reciprocal axes of the conventional cell."]}, "run_times": {"relaxation_and_ground_state": ["The learned potential PET-MAD, first guess at the structure, which DFT may not use (5 atoms): 18 s on 4 vCPUs (AMD EPYC).", "r²SCAN single point, 2 runs (5 atoms): 4 s (72 k-points) and 5 s (5×5×5 k-mesh, spin-polarised) on 4 vCPUs (Intel Xeon).", "r²SCAN relaxation, 2 runs (5 atoms): 6 s (5×5×5 k-mesh, 6 steps) and 10 s (8×8×8 k-mesh, 5 steps) on 4 vCPUs (Intel Xeon).", "r²SCAN single point with band energies, 3 runs (5 atoms, 5×5×5 k-mesh): from 3 s (bands at 29 k-points) to 5 s (bands at 153 k-points) on 4 vCPUs (Intel Xeon), summing to 11 s.", "r²SCAN+SOC single point with band energies (5 atoms, 72 k-points, bands at 11 k-points): 6 s on 4 vCPUs (Intel Xeon).", "r²SCAN+SOC single point with band energies (5 atoms, 72 k-points, with a search for the band edges over many further k-points): 5 s on 16 vCPUs (Intel Xeon).", "Together these used 5.3 vCPU-minutes."]}}